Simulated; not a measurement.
{"formula": "MgMnIn4S8", "space_group": "R3m", "property": "lattice thermal conductivity", "of": {"temperature_K": 300}, "method": {"name": "the phonons' Boltzmann equation with three-phonon, four-phonon and isotope scattering but none by spins, and wave-like tunnelling between branches, on forces from r²SCAN", "program": "The DFT code, phono3py 4.13 and FourPhonon 1.3, with our own scripts for the force constants", "known_error": "In our test of r²SCAN near 300 K on 44 crystals that are bonded in three dimensions, it lay typically 13% above single crystals' measured values and 50% above polycrystals', and one in ten was off by a factor of 2. None of those was a metal or a magnet, or held hydrogen."}, "notes": ["The crystal is taken as perfectly ordered, and any mixing of its elements on one kind of site, as in a solid solution, would usually lower the conductivity, and greatly if their masses differ widely.", "The conductivity is a mean over directions, for the perfect lattice as it is at 0 K, whether or not that survives to this temperature.", "The strongest bonds set the cubic forces' share, which says little of a loosely held atom.", "The carriers' medians are weighted by the heat that each mode carries, and that of the free path needn't be the product of the other two. These medians follow whichever modes still carry the heat, so more scattering can raise them.", "Branches are counted from the lowest at each wavevector.", "The phonons' mesh has 729 wavevectors, and a listed mode's share of the heat is that of all its equivalent wavevectors together. The modes nearest Γ also stand for the longer waves that the mesh misses, so their shares, and those of the lowest frequencies, depend on the mesh.", "Tunnelling between branches is in the conductivity, and is left out of the shares of the heat and of the medians.", "An element's sites are numbered in the order in which the structure lists them.", "The heat capacity and the diffusivity too are the vibrations' alone.", "Wavevectors q are in the reciprocal axes of the conventional cell.", "The remaining notes are on the crystal's structure and ground state.", "r²SCAN can choose the wrong magnetic order, or give one to a crystal that really has none."], "caution": "Some of these results are doubtful; see the notes after them.", "values": {"conductivity_W_per_m_K": 5.2, "conductivity_by_axis_W_per_m_K": {"a": 5.1, "b": 5.1, "c": 5.3}, "isotopically_pure_conductivity_W_per_m_K": 5.2, "conductivity_in_100_nm_grains_W_per_m_K": 2.3, "conductivity_by_axis_within_one_100_nm_grain_W_per_m_K": {"a": 2.3, "b": 2.3, "c": 2.3}, "frequency_below_which_heat_is_carried_in_100_nm_grains_cm-1": {"50%": 46, "90%": 107}, "percent_of_heat_by_the_lowest_three_branches_in_100_nm_grains": 68, "lattice_thermal_diffusivity_mm2_per_s": 3.0, "isochoric_heat_capacity_MJ_per_m3_K": 1.7, "heat_carriers": {"median_free_path_nm": 140, "median_speed_km_per_s": 2.8, "median_lifetime_ps": 45, "percent_of_heat_capacity_that_carries_half_the_heat": 0.26}, "frequency_below_which_heat_is_carried_cm-1": {"50%": 31, "90%": 74}, "percent_of_heat_by_frequency_cm-1": {"0 to 20": 12, "20 to 40": 51, "40 to 60": 22, "60 to 80": 6, "80 to 100": 3, "100 to 120": 2, "over 120": 3}, "percent_of_heat_by_branch": {"1": 23, "2": 37, "3": 25, "4": 1, "5": 1, "6": 5, "7 to 42": 9}, "modes_that_carry_the_most_heat": [{"branch": 3, "at": "q = (1/9, 0, 0)", "equivalent_wavevectors": 6, "frequency_cm-1": 30, "speed_km_per_s": 5.4, "lifetime_ps": 110, "percent_of_heat": 11.6}, {"branch": 2, "at": "q = (1/9, 0, 0)", "equivalent_wavevectors": 6, "frequency_cm-1": 15, "speed_km_per_s": 2.9, "lifetime_ps": 200, "percent_of_heat": 6.0}, {"branch": 2, "at": "q = (1/9, 0, 1/3)", "equivalent_wavevectors": 6, "frequency_cm-1": 24, "speed_km_per_s": 3.0, "lifetime_ps": 150, "percent_of_heat": 5.0}, {"branch": 3, "at": "q = (0, 0, 1/3)", "equivalent_wavevectors": 2, "frequency_cm-1": 32, "speed_km_per_s": 5.2, "lifetime_ps": 120, "percent_of_heat": 4.7}, {"branch": 1, "at": "q = (0, 1/9, 1/3)", "equivalent_wavevectors": 6, "frequency_cm-1": 23, "speed_km_per_s": 3.0, "lifetime_ps": 120, "percent_of_heat": 3.9}, {"branch": 2, "at": "q = (0, 1/9, 1/3)", "equivalent_wavevectors": 6, "frequency_cm-1": 24, "speed_km_per_s": 2.8, "lifetime_ps": 140, "percent_of_heat": 3.9}, {"branch": 3, "at": "q = (1/9, 0, 1/3)", "equivalent_wavevectors": 6, "frequency_cm-1": 42, "speed_km_per_s": 4.9, "lifetime_ps": 45, "percent_of_heat": 3.8}, {"branch": 2, "at": "q = (1/9, 1/9, 0)", "equivalent_wavevectors": 6, "frequency_cm-1": 29, "speed_km_per_s": 2.9, "lifetime_ps": 98, "percent_of_heat": 2.5}], "heat_capacity_weighted_anharmonic_linewidth_percent_of_frequency": 2.3, "cubic_forces_at_classical_thermal_displacements_percent_of_harmonic": 19, "four_phonon_percent_of_heat_carrying_phonons_scattering": 8, "tunnelling_percent_of_conductivity": 5}, "structure": {"cell": {"a": 7.652, "c": 18.526}, "sites": [["Mg", "3a", 0, 0, 0], ["Mn", "3a", 0, 0, 0.3753], ["In", "3a", 0, 0, 0.7607], ["In", "9b", 0.1625, 0.8375, 0.2144], ["S", "3a", 0, 0, 0.1342], ["S", "3a", 0, 0, 0.6238], ["S", "9b", 0.1525, 0.8475, 0.4642], ["S", "9b", 0.1768, 0.8232, 0.9613]], "relaxed_in": "r²SCAN", "starting_structure": "a calculated one from the Alexandria database"}, "ground_state": {"method": "r²SCAN", "program": "dft", "energy_above_hull_meV_per_atom": 18, "magnetic_order": "antiferromagnetic"}, "notes_on_the_results": {"notes": ["The force constants were fitted to the forces in 50 randomly displaced supercells, without the long-range forces of Born charges, which couldn't be calculated.", "The forces are those of the antiferromagnetic state that was calculated, at 0 K. Its spins then have less symmetry than the crystal, so the fit averages the force constants over their domains, and misses the harmonic forces by 1.5%. Heat that the spins carry is left out, and so is their scattering of phonons. That scattering would lower the lattice's part, above all where the spins are disordered. In our test at 300 K, MnF₂, MnO and MnTe, and NiO and Fe₂O₃ with a U, came out at 0.7 to 1.4 times their measured conductivities, but Cr₂O₃ at 3.4 times.", "The conductivity would be 9% higher without four-phonon scattering, and unchanged in the relaxation-time approximation.", "Our own correction for the longest sound waves, which phono3py's mesh samples poorly, gives 18% of the conductivity.", "The grains' walls are taken to scatter every phonon. The conductivity in grains includes 0.23 W/(m K) of tunnelling, which was calculated again with the walls' scattering added to the modes' widths. The values by axis within one grain include tunnelling.", "Tunnelling isn't calculated again for the mean values without four-phonon scattering and with one isotope of each element, but is held at 0.25 W/(m K).", "By the fitted force constants, the lowest optical mode at Γ is 55 cm⁻¹, moving the atoms mostly perpendicular to c, with 87% of its kinetic energy on In (87% on In2) and 13% on S; and the lowest mode of the waves that double the cell, at q = (0, 0, 3/2), is 44 cm⁻¹, moving the atoms mostly perpendicular to c, with 74% of its kinetic energy on In (66% on In2) and 24% on S. A mode can be low because its atoms are heavy, so these shares needn't show which atom is held most loosely.", "A separate calculation of its harmonic spectrum, by frozen waves, found no imaginary mode at its own wavevectors.", "The remaining notes are on the crystal's structure and ground state.", "Without a U, the gap in r²SCAN of a compound with moments on an open d shell can be several times too narrow."]}, "run_times": {"this_property": ["Drawing of randomly displaced supercells: 3 s on 4 vCPUs (AMD EPYC).", "r²SCAN single point, 54 runs (spin-polarised): from 65 s (84 atoms, 12 k-points) to 5.3 min (140 atoms, 16 k-points) on 16 vCPUs (AMD EPYC), summing to 2.4 h.", "PBEsol+U single point, 2 runs (28 atoms, 18 k-points, spin-polarised): 24 to 28 s each on 4 vCPUs (AMD EPYC).", "PBEsol+U single point, 2 runs (28 atoms, spin-polarised): 22 s (72 k-points) and 23 s (64 k-points) on 16 vCPUs (AMD EPYC).", "PBEsol+U search for the lowest filling of the orbitals (28 atoms, 4 k-points, spin-polarised, light settings): 19 s on 4 vCPUs (AMD EPYC).", "PBEsol+U relaxation (28 atoms, 36 k-points, spin-polarised, 5 steps): 37 s on 16 vCPUs (AMD EPYC).", "PBEsol+U single point with band energies, 2 runs (28 atoms, 72 k-points, spin-polarised): 29 s (bands at 5 k-points) and 88 s (bands at 96 k-points) on 16 vCPUs (AMD EPYC).", "phono3py and FourPhonon, phonon Boltzmann transport with three-phonon scattering and randomly sampled four-phonon processes, after a fit of force constants to given forces (14 atoms, 729 three-phonon q-points): 11 min on 16 vCPUs (AMD EPYC).", "Together these used 43 vCPU-hours."]}}